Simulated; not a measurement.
{"formula": "CuAl0.375Ga0.625Se2", "space_group": "I-42d", "property": "random alloy", "of": {"alloy": "CuAl1-xGaxSe2", "x": 0.625}, "method": {"name": "r²SCAN on a special quasirandom cell of 96 atoms, at 0 K and without the entropy of mixing; the gap is HSE06's without spin–orbit coupling, self-consistent on one k-point, plus what a dense mesh adds in the end members, and with degenerate band edges averaged", "program": "The DFT code, and icet 4.0 for the arrangement", "known_error": "In our tests on 14 alloys of tetrahedral semiconductors, the gap (with spin–orbit coupling, where that was calculated) was on average 0.2 eV narrower than the measured one (mostly at low temperature); outside the nitrides the bowing was on average 0.1 eV off, and usually too small; and six alloys' interaction parameters lay on average 0.03 eV from those fitted to phase diagrams, usually above."}, "notes": ["The gap with spin–orbit coupling is HSE06's, less the 0.02 eV that the coupling takes from the end members' gaps in r²SCAN, in proportion.", "The distances are means over each shared site's 4 nearest atoms.", "The formation energy is relative to fcc Cu, α-Ga, fcc Al and trigonal Se."], "values": {"band_gap_eV": 1.65, "band_gap_with_spin_orbit_eV": 1.63, "gap_type": "direct", "valence_top_at": "Γ", "conduction_bottom_at": "Γ", "bowing_at_this_x_eV": 0.23, "end_members_gaps_in_this_structure_eV": {"CuAlSe2": 2.28, "CuGaSe2": 1.35}, "mixing_energy_meV_per_atom": 0.7, "interaction_parameter_eV_per_shared_site": 0.011, "formation_energy_eV_per_atom": -0.641, "density_g_per_cm3": 5.25, "volume_Å3_per_atom": 21.74, "volume_above_vegards_law_percent": 0.0, "mean_nearest_neighbour_distances_Å": {"Al–Se": 2.41, "Ga–Se": 2.43}}, "structure": {"cell": {"a": 5.604, "c": 11.076}, "sites": [["Cu", "4a", 0, 0, 0], [{"Al": 0.375, "Ga": 0.625}, "4b", 0, 0, 0.5], ["Se", "8d", 0.2486, 0.25, 0.125]], "relaxed_in": "r²SCAN", "starting_structure": "one between the relaxed CuAlSe2 and CuGaSe2, both begun in the structure of CuAlSe2, which is a measured one from the Crystallography Open Database"}, "ground_state": {"method": "r²SCAN", "program": "dft", "energy_above_hull_meV_per_atom": 1}, "notes_on_the_results": {"notes": ["The structure is the supercell's average, in CuAlSe2's symmetry, and the atoms lie up to 0.03 Å from its sites. A learned potential took the relaxation's first steps, and DFT finished it."]}, "run_times": {"this_property": ["r²SCAN single point, 2 runs (8 atoms): 6 s (245 k-points) and 9 s (75 k-points, spin-polarised) on 4 vCPUs.", "r²SCAN relaxation (8 atoms, 75 k-points, 4 steps): 11 s on 4 vCPUs (Intel Xeon Platinum 8488C).", "r²SCAN single point with band energies, 2 runs (8 atoms, 75 k-points): 7 s (bands at 38 k-points) and 8 s (bands at 11 k-points) on 4 vCPUs.", "The learned potential PET-MAD, first guess at the structure, which DFT may not use (8 atoms): 14 s on 4 vCPUs (AMD EPYC).", "r²SCAN single point, 5 runs (8 atoms): from 12 s (75 k-points, spin-polarised) to 15 s (96 k-points) on 4 vCPUs (AMD EPYC), summing to 70 s.", "r²SCAN relaxation (8 atoms, 5×5×5 k-mesh, 5 steps): 17 s on 4 vCPUs (AMD EPYC).", "r²SCAN relaxation (96 atoms, 2×2×2 k-mesh, 4 steps): 2.1 min on 16 vCPUs (AMD EPYC).", "r²SCAN single point with band energies, 4 runs (8 atoms): from 9 s (147 k-points, bands at 3 k-points) to 25 s (147 k-points, bands at 90 k-points) on 4 vCPUs (AMD EPYC), summing to 52 s.", "r²SCAN single point with band energies (96 atoms, 1 k-point, bands at 1 k-point): 27 s on 16 vCPUs (AMD EPYC).", "The learned potential PET-MAD, relaxations of the shaken end members, with the choice of their supercell (96 atoms): 55 s on 4 vCPUs (AMD EPYC).", "HSE06 single point with band energies, 4 runs (8 atoms, bands at 2 k-points): from 17 s (12 k-points) to 24 s (5×5×5 k-mesh) on 16 vCPUs (AMD EPYC), summing to 87 s.", "icet and the learned potential PET-MAD, search for a special quasirandom structure, and its relaxation to start DFT from (96 atoms): 45 s on 4 vCPUs (AMD EPYC).", "r²SCAN+SOC single point with band energies, 2 runs (8 atoms, 12 k-points, bands at 2 k-points): 22 to 24 s each on 4 vCPUs (AMD EPYC).", "HSE06 single point with unfolded bands (96 atoms, 1 k-point, bands at 1 k-point): 20 min on 32 vCPUs (AMD EPYC).", "Together these used 12 vCPU-hours.", "Its runs, timed or not, include those on its pure end members."]}}